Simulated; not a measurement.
{"formula": "LaCuZn", "space_group": "Pnma", "property": "optical response and colour of a metal", "method": {"name": "r²SCAN", "program": "dft", "known_error": "In our tests on 21 metals, its reflectance near 633 nm missed the measured one by 4 percentage points in the median, but by 19 to 28 in copper, TiN and AuAl₂, and in an earlier test by 38 in VN."}, "notes": ["The spectrum is that of independent particles, without local fields or spin–orbit coupling. The free electrons' damping isn't calculated, but taken as 0.1 eV. The transitions between bands are smeared by 0.1 eV, and their lifetimes, which would smooth peaks and dips, are left out.", "A reflectance is a flat surface's at normal incidence, and the colour is that of its mirror reflection in daylight. They and ε are means over polarisations. The film is free-standing and has that mean ε, and the sunlight is AM1.5G. The sphere is far smaller than the wavelength, and a value for a range is a mean over photon energy.", "r²SCAN puts the filled d bands of Cu too high, so any transitions from them begin too low, in a true metal by some tenths of an eV. r²SCAN misplaces the f levels of La, so the transitions from or to them are unreliable.", "The lowest plasmon is taken as the first energy at which ε₁ rises through zero with an ε₂ under 2, or under 5 if that zero is sharp. The strongest peak of energy loss can lie far higher. Over 8 eV ε₁ often grazes zero, so the plasmon can be many eV wide, and another zero could have counted. Its energy hasn't been tested against measurement."], "structure": {"cell": {"a": 7.317, "b": 4.568, "c": 7.479}, "sites": [["La", "4c", 0.0209, 0.25, 0.2046], ["Cu", "4c", 0.306, 0.25, 0.9159], ["Zn", "4c", 0.1826, 0.25, 0.5859]], "relaxed_in": "r²SCAN", "starting_structure": "a calculated one from the Alexandria database"}, "values": {"unscreened_plasma_energy_of_free_electrons_eV": 2.98, "least_unscreened_plasma_energy_over_polarisations_eV": 2.61, "polarisation_of_plasmon_and_onset": "along b", "lowest_plasmon_eV": 12.3, "interband_onset_eV": null, "reflectance_percent": {"450 nm": 54, "550 nm": 62, "633 nm": 63, "650 nm": 64}, "permittivity_at_633_nm": {"ε1": -8.8, "ε2": 16}, "interband_ε2": {"0.5 eV": 118, "0.75 eV": 73, "1 eV": 49, "1.25 eV": 30, "1.5 eV": 21, "2 eV": 16, "3 eV": 8.1, "5 eV": 5.1}, "plasmonic_quality_−ε1/ε2_at_633_nm": 0.53, "colour_CIELAB": {"L*": 83, "a*": -3, "b*": 6, "C*": 7}, "sunlight_absorbed_by_an_opaque_piece_percent": 34, "daylight_through_a_10_nm_film_percent": 28, "width_of_hyperbolic_range_eV": 0.0, "absorption_of_a_small_sphere_in_water_um2_per_um3": {"400 to 700 nm": 23, "700 to 1350 nm": 4.6}, "mean_interband_ε2_from_800_to_2500_nm": 53}, "ground_state": {"method": "r²SCAN", "program": "dft", "energy_above_hull_meV_per_atom": 7, "magnetic_order": "none"}, "notes_on_the_results": {"notes": ["The free electrons' plasma energy is 2.98 eV (2.6 along a, 3.2 along b and 3.1 along c). The plasmon is given for light polarised along b, where the crystal conducts best. With the transitions between bands, the lowest plasmon lies at 12.30 eV, where that polarisation's ε₁ rises through zero and ε₂, with the free electrons' part, is 0.48.", "For light polarised along b, the ε₂ of the transitions between bands is already over 1 at 0.3 eV, the lowest energy that is looked at, so no onset is given. A clear window, in which it stays under 1 just above the plasmon, is looked for only where the plasmon lies under 5 eV.", "At 633 nm, depending on the polarisation, it reflects 63% along a, 61% along b and 65% along c, a contrast of 3 points by the unrounded values.", "The absorption of a small sphere of it in water has no strong, clear peak between 0.5 and 5 eV, but rises to 89 μm² per μm³ by 5 eV. The sphere's plasmon needs ε₁ near −3.5 and a small ε₂.", "From 0.3 eV, the lowest energy that is looked at, to 0.47 eV, ε₁ is negative for one polarisation and positive for another. But to count as hyperbolic it has to be larger in size than ε₂ in both, and no such range is 0.05 eV wide. Within that stretch it comes nearest at 0.39 eV, where ε is 7.9 + 144i along a, −65 + 158i along b and −49 + 166i along c."]}, "run_times": {"this_property": ["r²SCAN single point with independent-particle optics (12 atoms, 240 k-points, 120-point k-mesh for the optics, 206 bands, k·p interpolation between the k-points): 4.9 min on 4 vCPUs (Intel Xeon)."]}}